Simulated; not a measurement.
{"formula": "Cu2MgSiTeSe3", "space_group": "Cm", "property": "self-trapping of a carrier as a small polaron", "of": {"carrier": "hole"}, "method": {"name": "r²SCAN supercell at one k-point, searched from several distortions in PBEsol, with the carrier's self-interaction avoided by taking its energy from an orbital of the distorted, neutral cell and its forces from a run with a twentieth of it", "program": "VASP 6.6.1, with our DFT code for the permittivities", "known_error": "In 34 cases in oxides and halides, of which only three were free holes, it agreed with measurement on whether a carrier traps itself."}, "notes": ["A starting distortion around a single atom was calculated for Cu, Se and Te, and for no other element.", "Only a few of the crystal's bonds and sites were distorted, so a trap elsewhere isn't ruled out.", "The values leave out spin–orbit coupling.", "The remaining notes are on the crystal's structure and ground state.", "r²SCAN puts Cu's and Ag's filled d levels too high, so such a compound's gap is typically 0.6 to 1.1 eV too narrow, and can close."], "values": {"trapping_energy_eV": 0.0}, "structure": {"cell": {"a": 8.221, "b": 8.182, "c": 6.846, "beta": 125.95}, "sites": [["Cu", "4b", 0, 0.2374, 0], ["Mg", "2a", 0.4959, 0, 0.4671], ["Si", "2a", 0.9797, 0, 0.4823], ["Te", "2a", 0.3571, 0, 0.7535], ["Se", "2a", 0.885, 0, 0.7397], ["Se", "4b", 0.3611, 0.2746, 0.2292]], "relaxed_in": "r²SCAN", "starting_structure": "a calculated one from the Open Quantum Materials Database"}, "ground_state": {"method": "r²SCAN", "program": "our DFT code", "energy_above_hull_meV_per_atom": 49, "magnetic_order": "none"}, "notes_on_the_results": {"notes": ["The supercell has 48 atoms, and its images lie 10.7 Å apart. In that cell, at one mean-value k-point, away from Γ, VASP relaxed seven starting distortions with PBEsol, in which none bound the hole, and then the likeliest of them with r²SCAN. In r²SCAN, at that k-point, the undistorted cell's highest filled orbital is 62% on Cu, 24% on Se and 13% on Te, counting only what lies within spheres about the atoms.", "No self-trapped hole was found. From the likeliest starting structure it spread too far to count as localised in both functionals, even when the forces that it exerts on the atoms were artificially increased. So the trapping energy is given as 0. A large polaron, wider than the cell, isn't ruled out."]}, "run_times": {"this_property": ["Our DFT code, r²SCAN single point (8 atoms, 60 k-points): 10 s on 4 vCPUs (AMD EPYC).", "Our DFT code, r²SCAN DFPT Γ-point phonons, permittivity and Born charges with their ground state (8 atoms, 128 k-points, 432-point k-mesh for the density and further k-points of its own for the field's response): 2.3 min on 16 vCPUs (AMD EPYC).", "pydefect, finite-size charge corrections: 4 s on 4 vCPUs (Intel Xeon)."]}}